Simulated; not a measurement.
{"formula": "NaPdSnO4", "space_group": "Imma", "property": "effective masses", "method": {"name": "r²SCAN without spin–orbit coupling or phonons, as the bare bands' conductivity masses, averaged over each edge's carriers at 300 K", "program": "The DFT code and BoltzTraP2 26.3.1", "known_error": "We have no test on magnets or on bands as narrow as its holes', whose masses depend strongly on the functional, and whose real carriers often hop as small polarons."}, "notes": ["A carrier's mass is the harmonic mean over directions.", "The distance to the next band is the least at one k-point, among the states within 0.1 eV of the edge.", "Spin–orbit coupling on its heavy atoms can change the masses markedly.", "The moments are held in their order, which a real crystal may have lost at 300 K. Another order, even of nearly the same energy, can halve or double a heavy mass.", "The remaining notes are on the crystal's structure and ground state.", "r²SCAN can choose the wrong magnetic order, or give one to a crystal that really has none."], "caution": "Some of these results are doubtful; see the notes after them.", "values": {"electron_mass_mₑ": 1.3, "electron_masses_by_direction_mₑ": {"along a": 1.2, "along c": 1.3, "along b": 1.6}, "electron_density_of_states_mass_mₑ": 2.1, "effective_density_of_conduction_states_at_300_K_per_cm3": 7.6e+19, "distance_to_the_next_conduction_band_of_its_spin_eV": 0.0, "hole_mass_mₑ": 6.9, "hole_masses_by_direction_mₑ": {"along a": 3.4, "along b": 11, "along c": 21}, "hole_density_of_states_mass_mₑ": 7.7, "effective_density_of_valence_states_at_300_K_per_cm3": 5.3e+20, "distance_to_the_next_valence_band_of_its_spin_eV": 0.07}, "structure": {"cell": {"a": 6.207, "b": 6.263, "c": 9.477}, "sites": [["Na", "4e", 0, 0.25, 0.6355], ["Pd", "4c", 0.25, 0.25, 0.25], ["Sn", "4a", 0, 0, 0], ["O", "8h", 0, 0.0382, 0.2214], ["O", "8i", 0.2179, 0.25, 0.0036]], "relaxed_in": "r²SCAN", "starting_structure": "a calculated one from the Alexandria database"}, "ground_state": {"method": "r²SCAN", "program": "dft", "energy_above_hull_meV_per_atom": 83, "magnetic_order": "antiferromagnetic"}, "notes_on_the_results": {"notes": ["The gap of these bands, 0.67 eV, is well under HSE06's, 2.05, so their edges may be other states than the real ones, or have other shapes.", "The magnetic cell is twice as large as the crystal's primitive cell. That folds the bands, so the next band can be the same one, brought from another wavevector.", "The remaining notes are on the crystal's structure and ground state.", "Without a U, the gap in r²SCAN of a compound with moments on an open d shell can be several times too narrow."]}, "run_times": {"this_property": ["r²SCAN single point with band energies, 6 runs (28 atoms, 100 k-points, spin-polarised): from 38 s (bands at 36 k-points) to 2.6 min (bands at 320 k-points) on 16 vCPUs (Intel Xeon), summing to 9.8 min.", "BoltzTraP2, band interpolation and Boltzmann transport (28 atoms, 12 bands, 570 irreducible k-points): 15 s on 4 vCPUs (AMD EPYC).", "Together these used 2.6 vCPU-hours."]}}